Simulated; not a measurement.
{"formula": "MnFe2Ge2", "space_group": "Pmma", "property": "Bader charges", "method": {"name": "r²SCAN, with Bader's analysis of the density", "program": "our DFT code", "known_error": "In our tests on over 100 crystals, our DFT code's and VASP's mean charges of an element differed by 0.01 e in the median, and by about 0.3 e at most, in perchlorates, where our DFT code's match a calculation with all the electrons."}, "notes": ["Sites are numbered by element in the order of the structure's list, and are given only where an element's atoms differ by 0.05 e or more.", "A Bader charge is not an oxidation state: in a salt it's usually smaller, and in an alloy it also counts how the atoms share the space.", "Our own script averages the atoms' charges, and gives any maximum of the density on a bond between two like atoms of a non-metal or metalloid to those atoms.", "Electrons between the atoms, as in an electride, count as an atom's unless the density has a maximum there.", "The remaining notes are on the crystal's structure and ground state.", "r²SCAN puts the magnetic metals Cr, Fe and Co too low in energy beside many of their compounds, so one that has been made can seem unstable, most of all where that element is among its competing phases.", "r²SCAN can give a metal moments that are too large, or that the real one lacks, and can choose the wrong order."], "caution": "The crystal's structure or ground state is in some doubt; see the notes after the results.", "structure": {"cell": {"a": 5.166, "b": 4.023, "c": 6.776}, "sites": [["Mn", "2a", 0, 0, 0], ["Fe", "2d", 0, 0.5, 0.5], ["Fe", "2f", 0.25, 0.5, 0.1817], ["Ge", "2e", 0.25, 0, 0.3779], ["Ge", "2f", 0.25, 0.5, 0.8206]], "relaxed_in": "r²SCAN", "starting_structure": "a calculated one from the Alexandria database"}, "values": {"mean_charges_e": {"Mn": 0.52, "Fe": 0.13, "Ge": -0.39}, "charges_of_unlike_sites_e": {"Fe1": 0.27, "Fe2": -0.01, "Ge1": -0.28, "Ge2": -0.5}, "mean_basin_volumes_Å3": {"Mn": 12.0, "Fe": 11.6, "Ge": 17.6}}, "ground_state": {"method": "r²SCAN", "program": "our DFT code", "energy_above_hull_meV_per_atom": 65, "magnetic_order": "antiferromagnetic"}, "notes_on_the_results": {"notes": ["The remaining notes are on the crystal's structure and ground state.", "In its magnetic order, a distortion shifts atoms by up to 0.08 Å, which is averaged out in the structure that is given."]}, "run_times": {"this_property": ["Our DFT code, r²SCAN single point with Bader charges (20 atoms, 320 k-points, spin-polarised): 90 s on 16 vCPUs (AMD EPYC)."]}}